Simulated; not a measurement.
{"formula": "SrCu2GeS4", "space_group": "Pmn2_1", "property": "band gap under pressure", "method": {"name": "r²SCAN, from cells of slightly less and more volume with the shape and atoms relaxed, at 0 K", "program": "dft", "known_error": "In our tests of r²SCAN on nine mostly stiff crystals without moments, the gap's dE/d ln V was on average 1.0 eV from the measured one and its dE/dP 7 meV per GPa, though a soft crystal's error per GPa can be many times that."}, "notes": ["The remaining notes are on the crystal's structure and ground state.", "r²SCAN puts Cu's and Ag's filled d levels too high, so such a compound's gap is typically 0.6 to 1.1 eV too narrow, and can close."], "caution": "Some of these results are doubtful; see the notes after them.", "structure": {"cell": {"a": 8.662, "b": 6.229, "c": 6.295}, "sites": [["Sr", "2a", 0, 0.246, 0], ["Cu", "4b", 0.2502, 0.6912, 0.0043], ["Ge", "2a", 0, 0.8006, 0.4914], ["S", "2a", 0, 0.1542, 0.54], ["S", "2a", 0, 0.7625, 0.137], ["S", "4b", 0.1993, 0.6431, 0.6486]], "relaxed_in": "r²SCAN", "starting_structure": "a calculated one from the Alexandria database"}, "values": {"gap_slope_with_pressure_meV_per_GPa": 60.7, "gap_slope_with_log_volume_eV": -3.58, "least_direct_gap_slope_with_log_volume_eV": -3.59, "hydrostatic_bulk_modulus_GPa": 58.9}, "ground_state": {"method": "r²SCAN", "program": "dft", "energy_above_hull_meV_per_atom": 53, "band_gap_eV": 1.5, "magnetic_order": "none"}, "notes_on_the_results": {"notes": ["With 2% less and more volume (steps of 0.02 in ln V), and the shape and atoms relaxed, the pressure changes by +1.24 and −1.12 GPa, which is a bulk modulus of 58.9 GPa. Each 1% of volume changes a by 0.21%, b by 0.51% and c by 0.28%.", "The r²SCAN gap changes by +71 meV when squeezed and by −72 meV when stretched, so dE/d ln V is −3.58 eV and dE/dP is 60.7 meV per GPa.", "The least direct gap changes by +72 meV when squeezed and by −72 meV when stretched, so its dE/d ln V is −3.59 eV and its dE/dP is 61.0 meV per GPa.", "In this method a strain lowers the structure's energy, so it is mechanically unstable, and these results are for it with its symmetry kept.", "The remaining notes are on the crystal's structure and ground state.", "The crystal lies 53 meV per atom above another structure of this formula, one from the Materials Project in space group P3_221."]}, "run_times": {"this_property": ["r²SCAN relaxation in a fixed cell, 8 runs (16 atoms, 120 k-points): from 17 s (2 steps) to 81 s (4 steps) on 16 vCPUs (Intel Xeon), summing to 5.3 min.", "r²SCAN single point with band energies, 3 runs (16 atoms, 36 k-points, bands at 48 k-points): 14 to 18 s each on 16 vCPUs (Intel Xeon), summing to 49 s.", "Together these used 98 vCPU-minutes."]}}